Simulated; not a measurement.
{"formula": "Co3Ge", "space_group": "Fm-3m", "property": "optical response and colour of a metal", "method": {"name": "r²SCAN", "program": "dft", "known_error": "In our tests on 21 metals, its reflectance near 633 nm missed the measured one by 4 percentage points in the median, but by 19 to 28 in copper, TiN and AuAl₂, and in an earlier test by 38 in VN."}, "notes": ["The spectrum is that of independent particles, without local fields or spin–orbit coupling. The free electrons' damping isn't calculated, but taken as 0.1 eV. The transitions between bands are smeared by 0.1 eV, and their lifetimes, which would smooth peaks and dips, are left out.", "A reflectance is a flat surface's at normal incidence, and the colour is that of its mirror reflection in daylight. They and ε are means over polarisations. The film is free-standing and has that mean ε, and the sunlight is AM1.5G. The sphere is far smaller than the wavelength, and a value for a range is a mean over photon energy. The dip is the lowest clear local minimum from 390 to 750 nm, and its place is only rough.", "These are the figures of the magnetic order that is given, and can change much with that order. The plasma energy and colour can be far off if the moments are false.", "The lowest plasmon is taken as the first energy at which ε₁ rises through zero with an ε₂ under 2, or under 5 if that zero is sharp. The strongest peak of energy loss can lie far higher. Over 8 eV ε₁ often grazes zero, so the plasmon can be many eV wide, and another zero could have counted. Its energy hasn't been tested against measurement.", "The remaining notes are on the crystal's structure and ground state.", "r²SCAN puts the magnetic metals Cr, Fe and Co too low in energy beside many of their compounds, so one that has been made can seem unstable, most of all where that element is among its competing phases.", "r²SCAN can give a metal moments that are too large, or that the real one lacks, and can choose the wrong order."], "caution": "The crystal's structure or ground state is in some doubt; see the notes after the results.", "structure": {"cell": {"a": 5.652}, "sites": [["Co", "4a", 0, 0, 0], ["Co", "8c", 0.25, 0.25, 0.25], ["Ge", "4b", 0.5, 0.5, 0.5]], "relaxed_in": "r²SCAN", "starting_structure": "a calculated one from the Alexandria database"}, "values": {"unscreened_plasma_energy_of_free_electrons_eV": 6.43, "lowest_plasmon_eV": 18.1, "interband_onset_eV": null, "reflectance_percent": {"450 nm": 40, "550 nm": 66, "633 nm": 58, "650 nm": 56}, "permittivity_at_633_nm": {"ε1": 3.4, "ε2": 29}, "dip_in_reflectance": {"wavelength_nm": 460, "reflectance_percent": 40}, "interband_ε2": {"0.5 eV": 6.6, "0.75 eV": 7.6, "1 eV": 12, "1.25 eV": 6.4, "1.5 eV": 16, "2 eV": 30, "3 eV": 17, "5 eV": 7.6}, "colour_CIELAB": {"L*": 83, "a*": -8, "b*": 19, "C*": 21}, "sunlight_absorbed_by_an_opaque_piece_percent": 40, "daylight_through_a_10_nm_film_percent": 21, "absorption_of_a_small_sphere_in_water_um2_per_um3": {"400 to 700 nm": 15, "700 to 1350 nm": 6.9}, "mean_interband_ε2_from_800_to_2500_nm": 9.1}, "ground_state": {"method": "r²SCAN", "program": "dft", "energy_above_hull_meV_per_atom": 34, "magnetic_order": "ferromagnetic"}, "notes_on_the_results": {"notes": ["The mean ε₁ first rises through zero at 1.30 eV, but with an ε₂ of 9.4 that is too damped to count as a plasmon. The lowest zero that is sharp, or has little loss, is the plasmon at 18.10 eV.", "Up to 8 eV, the mean ε₂ of the transitions between bands has local peaks of 13 at 0.9 eV, 30 at 2.0 eV and 17 at 3.0 eV. It is already over 1 at 0.3 eV, the lowest energy that is looked at, so no onset is given. A clear window, in which it stays under 1 just above the plasmon, is looked for only where the plasmon lies under 5 eV.", "Between 0.5 and 5 eV, a small sphere of it in water absorbs with its most prominent peak at 1.25 eV, where its cross-section for each volume is 16 μm² per μm³ and ε is −3.6 + 8.5i. By 5 eV that cross-section has risen further, to 49. The sphere's plasmon needs ε₁ near −3.5 and a small ε₂.", "The remaining notes are on the crystal's structure and ground state.", "The crystal's relaxation moved far from the starting structure.", "The crystal's relaxation began in space group I4/mmm with 4 atoms in the primitive cell, and ended within 0.03 Å of the higher symmetry of space group Fm-3m.", "Learned potentials relaxed some other structures of this formula and put them higher, and DFT didn't calculate them, so one may still be lower."]}, "run_times": {"this_property": ["r²SCAN single point with independent-particle optics (4 atoms, 17×17×17 k-mesh, 31 empty bands, spin-polarised): 8.1 min on 4 vCPUs (AMD EPYC)."]}}